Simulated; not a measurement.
{"formula": "ZrPtZn", "space_group": "P-62m", "property": "relaxed structure and formation energy", "method": {"name": "r²SCAN", "program": "dft", "known_error": "On alloys and other crystals with few anions or none in our tests, it missed measured formation enthalpies by 0.05 eV per atom and volumes by 1.5% on average. Its competing phases and elements may have used any of our builds. Put on one zero, their energies agreed within 0.13 meV per atom in nine of ten, but about one magnetic run in fifty ended in another state."}, "notes": ["A learned potential took the relaxation's first steps, and DFT finished it. No distortion of lower symmetry was looked for, except any that an order of spins or orbitals brings, so the crystal may be unstable against one.", "The values with spin–orbit coupling rest on a further run, with no atom moved. All the others leave it out.", "The hull is built from a list of measured and predicted phases of these elements, in the same method. Most of those were relaxed by a learned potential and then loosely by DFT, which in a few left the potential's cell as it was.", "In our tests the cohesive energies of 22 transition metals missed by 0.4 eV per atom on average, and a compound carries its elements' errors in proportion.", "The states at the Fermi level are averaged over about 0.1 eV.", "A label such as Pt1 counts that element's sites, in the structure's order.", "The formation energy is relative to ω-Zr (lower in r²SCAN than its usual form), fcc Pt and hcp Zn."], "structure": {"cell": {"a": 7.151, "c": 3.533}, "sites": [["Zr", "3f", 0.3981, 0, 0], ["Pt", "1a", 0, 0, 0], ["Pt", "2d", "1/3", "2/3", 0.5], ["Zn", "3g", 0.735, 0, 0.5]], "relaxed_in": "r²SCAN", "before_relaxation": {"source": "a calculated one from the Open Quantum Materials Database", "space_group": "P-62m", "cell": {"a": 7.235, "c": 3.513}, "sites": [["Zr", "3f", 0.3965, 0, 0], ["Pt", "1a", 0, 0, 0], ["Pt", "2d", "1/3", "2/3", 0.5], ["Zn", "3g", 0.7328, 0, 0.5]]}}, "values": {"formation_energy_eV_per_atom": -0.901, "energy_above_hull_meV_per_atom": 12, "cohesive_energy_eV_per_atom": 5.18, "band_gap_eV": 0.0, "states_at_fermi_level_per_eV_per_atom": 0.54, "unenhanced_sommerfeld_coefficient_mJ_per_K2_per_mol_of_atoms": 1.28, "density_g_per_cm3": 11.2, "volume_Å3_per_atom": 17.39, "magnetic_order": "none", "formation_energy_with_spin_orbit_eV_per_atom": -0.899, "band_gap_with_spin_orbit_eV": 0.0, "states_at_fermi_level_with_spin_orbit_per_eV_per_atom": 0.53, "dimensions_of_bonding": 3, "is_polar": false, "nearest_neighbours_Å": {"Pt–Zn": 2.59, "Zr–Pt": 2.81}, "neighbours": {"Zr": "5 Pt (4 at 2.81 and 1 at 2.85 Å), 6 Zn (2 at 2.99 and 4 at 3.07 Å) and 2 Zr at 3.53 Å", "Pt1": "6 Zn at 2.59 Å and 3 Zr at 2.85 Å", "Pt2": "3 Zn at 2.66 Å and 6 Zr at 2.81 Å", "Zn": "4 Pt (2 at 2.59 and 2 at 2.66 Å) and 6 Zr (2 at 2.99 and 4 at 3.07 Å)"}, "shortest_distances_of_other_pairs_Å": {"Zn–Zn": 3.28, "Pt–Pt": 3.53}, "lowest_mixture_of_other_formulas": [{"formula": "Zr2Pt2Zn3", "space_group": "C2/m", "share_of_atoms": 0.778, "formation_energy_eV_per_atom": -0.779, "structure_is_from": "Alexandria"}, {"formula": "ZrPt", "space_group": "Cmcm", "share_of_atoms": 0.222, "formation_energy_eV_per_atom": -1.207, "structure_is_from": "the Materials Project"}], "energy_above_that_mixture_meV_per_atom": -28}, "notes_on_the_results": {"notes": ["The crystal lies 12 meV per atom above another structure of this formula, one from Alexandria in space group Cmcm. That structure has a formation energy of −0.914 eV per atom and 17.4 Å³ per atom, and is listed with 6 atoms in its primitive cell. On its own mesh of k-points, that structure's gap is zero in r²SCAN.", "No lower state came from starting with parallel or opposed spins."]}, "run_times": {"relaxation_and_ground_state": ["The learned potential PET-MAD, first guess at the structure, which DFT may not use (9 atoms): 9 s on 4 vCPUs (Intel Xeon).", "r²SCAN single point, 9 runs: from 8 s (9 atoms, 250 k-points, light settings) to 56 s (18 atoms, 5×5×5 k-mesh, spin-polarised, light settings) on 4 vCPUs, summing to 4.0 min.", "r²SCAN single point, 3 runs (18 atoms, 180 k-points, spin-polarised, light settings): 30 to 51 s each on 16 vCPUs (Intel Xeon), summing to 2.0 min.", "r²SCAN relaxation (9 atoms, 275 k-points, 5 steps): 18 s on 4 vCPUs (AMD EPYC).", "r²SCAN relaxation (9 atoms, 686 k-points, 5 steps): 17 s on 16 vCPUs (Intel Xeon).", "r²SCAN single point with band energies (9 atoms, 396 k-points, bands at 140 k-points): 14 s on 16 vCPUs (Intel Xeon).", "r²SCAN single point with density of states (9 atoms, 128 k-points, 1,024-point k-mesh for the density of states): 15 s on 4 vCPUs (AMD EPYC).", "r²SCAN+SOC single point with density of states (9 atoms, 128 k-points, 1,024-point k-mesh for the density of states): 30 s on 16 vCPUs (Intel Xeon).", "Together these used 67 vCPU-minutes."]}}